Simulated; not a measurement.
{"formula": "YPt3", "space_group": "P6_3/mmc", "property": "electric field gradients and quadrupole couplings", "method": {"name": "r²SCAN", "program": "dft", "known_error": "These runs use's own PAW data, which differ from the ground state's."}, "notes": ["The gradients are for atoms at rest. Vzz is the tensor's principal value of largest size. A site's number counts its element's sites in the structure's order.", "Spin–orbit coupling is left out, which can move the gradients at and beside Pt. In our tests it moved some heavy elements' by next to nothing, and Bi's in Bi₂Se₃ by over half."], "caution": "Some of these results are doubtful; see the notes after them.", "structure": {"cell": {"a": 5.802, "c": 9.487}, "sites": [["Y", "2a", 0, 0, 0], ["Y", "2c", "1/3", "2/3", 0.25], ["Pt", "6g", 0.5, 0, 0], ["Pt", "6h", 0.8241, 0.6482, 0.25]], "relaxed_in": "r²SCAN", "starting_structure": "a calculated one from the Alexandria database"}, "values": {"sites": {"Y1": {"Vzz_1e21_V_per_m2": -1.81, "asymmetry": 0.0}, "Y2": {"Vzz_1e21_V_per_m2": -0.31, "asymmetry": 0.0}, "Pt1": {"Vzz_1e21_V_per_m2": -12.8, "asymmetry": 0.54, "Vzz_axis": "at 42° to its shortest bond (to Pt)"}, "Pt2": {"Vzz_1e21_V_per_m2": 8.43, "asymmetry": 0.52, "Vzz_axis": "at right angles to c (towards a neighbouring Y)"}}}, "ground_state": {"method": "r²SCAN", "program": "dft", "energy_above_hull_meV_per_atom": 22, "magnetic_order": "none"}, "notes_on_the_results": {"notes": ["By Löwdin's projections in the DFT code, Pt1's d orbitals hold 9.01 electrons, and dxy + dx²−y² − (dxz + dyz)/2 − dz² is +0.06, with z along the axis of Vzz; Pt2's d orbitals hold 8.99 electrons, and dxy + dx²−y² − (dxz + dyz)/2 − dz² is −0.04, with z along the axis of Vzz. These counts move charge from anions to cations, so they compare only between sites with like neighbours, and to about 0.03 electron. A positive imbalance makes Vzz more positive, but uneven p orbitals, which aren't counted, often outweigh it.", "The gradient at Pt1 and Pt2 is what is left of large parts that cancel.", "At Y1 and Y2, a coarser mesh of k-points may change the gradient by up to a quarter, or by 0.04 × 10²¹ V/m² where it is small.", "We haven't compared a gradient at Pt1 and Pt2 with measurement, so the known error doesn't cover it.", "The remaining notes are on the crystal's structure and ground state.", "The crystal lies 22 meV per atom above another structure of this formula, a measured one (COD 1537937) in space group Pm-3m."]}, "run_times": {"this_property": ["r²SCAN single point with electric field gradients (16 atoms, 847 k-points): 59 s on 4 vCPUs (Intel Xeon).", "r²SCAN single point with electric field gradients on a coarser k-mesh as a check (16 atoms, 486 k-points): 40 s on 4 vCPUs (Intel Xeon).", "r²SCAN single point (16 atoms, 486 k-points): 74 s on 4 vCPUs (Intel Xeon).", "Together these used 12 vCPU-minutes."]}}